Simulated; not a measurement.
{"formula": "KCuPu2Te4", "space_group": "Cmcm", "property": "relaxed structure and formation energy", "method": {"name": "r²SCAN+rVV10", "program": "dft", "known_error": "On compounds of Pa to Cm in our tests, with or without rVV10, it missed over 50 measured formation enthalpies by 0.07 to 0.08 eV per atom and 147 volumes by 2.2% on average."}, "notes": ["A learned potential took the relaxation's first steps, and DFT finished it. No distortion of lower symmetry was looked for, except any that an order of spins or orbitals brings, so the crystal may be unstable against one.", "The values with spin–orbit coupling rest on a further run, with no atom moved and the spins started along c. All the others leave it out. With Pa to Cm we haven't tested the coupling's effect on the formation energy against measurement, and it can differ much between functionals and between programs.", "The hull is built from a list of measured and predicted phases of these elements, in the same method. Most of those were relaxed by a learned potential and then loosely by DFT, which in a few left the potential's cell as it was.", "In our tests the cohesive energies of 22 transition metals missed by 0.4 eV per atom on average, and a compound carries its elements' errors in proportion.", "In our tests the cohesive energies of Th to Cm missed by up to 1 eV per atom.", "The density takes Pu's mass number as 244.", "A label such as Te1 counts that element's sites, in the structure's order.", "The formation energy is relative to bcc K, fcc Cu, distorted δ-Pu (not its usual form, antiferromagnetic in r²SCAN+rVV10, unlike the real metal) and trigonal Te.", "Our list of phases has no other structure of this formula, so none was compared.", "A partly filled 5f shell has several states in r²SCAN, and a calculation can end in one that is up to 0.1 eV per atom above the lowest, with another gap and another ranking of the magnetic orders.", "The moments on plutonium are the spins alone, without the orbital moment, which opposes the spin and is usually as large or larger. The real moments on plutonium, and their order, may be quite different, or they may vanish. With five 5f electrons plutonium's real moment is about 1 μB at most, and with six it is zero, so a larger spin here doesn't mean a larger real moment.", "Plutonium has no stable isotope, so this crystal is radioactive.", "r²SCAN+rVV10 can choose the wrong magnetic order, or give one to a crystal that really has none."], "caution": "Some of these results are doubtful; see the notes after them.", "values": {"formation_energy_eV_per_atom": -1.184, "energy_above_hull_meV_per_atom": 9, "cohesive_energy_eV_per_atom": 3.99, "band_gap_eV": 0.43, "gap_is_direct": false, "least_direct_gap_eV": 0.66, "density_g_per_cm3": 7.1, "volume_Å3_per_atom": 32.2, "magnetic_order": "antiferromagnetic", "kind_of_order_is_decided_in_this_method": false, "net_moment_μB_per_formula_unit": 0.0, "formation_energy_with_spin_orbit_eV_per_atom": -1.154, "band_gap_with_spin_orbit_eV": 0.43, "dimensions_of_bonding": 3, "is_polar": false, "nearest_neighbours_Å": {"Cu–Te": 2.63, "Pu–Te": 3.07, "K–Te": 3.45}, "neighbours": {"K": "8 Te (2 at 3.45, 4 at 3.53 and 2 at 4.18 Å) and 3 Cu (1 at 4.11 and 2 at 4.18 Å) [1 more Te at 5.00 Å]", "Cu": "4 Te (2 at 2.63 and 2 at 2.64 Å) [CuTe₄ tetrahedron, angles 101 to 113°]", "Pu": "6 Te at 3.07 to 3.16 Å [PuTe₆ octahedron, angles 85 to 93°]", "Te1": "4 Pu at 3.16 Å and 2 K at 4.18 Å", "Te2": "2 Cu at 2.64 Å (113° apart), 2 Pu at 3.07 Å and 2 K at 3.45 Å", "Te3": "1 Cu at 2.63 Å, 3 Pu (2 at 3.10 and 1 at 3.15 Å) and 2 K at 3.53 Å"}, "shortest_distances_of_other_pairs_Å": {"Cu–Pu": 3.63}, "lowest_mixture_of_other_formulas": [{"formula": "KPuTe2", "space_group": "R-3m", "share_of_atoms": 0.5, "formation_energy_eV_per_atom": -1.457, "structure_is_from": "Alexandria"}, {"formula": "PuTe2", "space_group": "P4/nmm", "share_of_atoms": 0.375, "formation_energy_eV_per_atom": -1.239, "structure_is_from": "the Materials Project"}, {"formula": "Cu", "share_of_atoms": 0.125}], "energy_above_that_mixture_meV_per_atom": 9}, "structure": {"cell": {"a": 4.406, "b": 15.311, "c": 15.277}, "sites": [["K", "4c", 0, 0.1116, 0.25], ["Cu", "4c", 0, 0.8433, 0.25], ["Pu", "8f", 0, 0.3658, 0.0625], ["Te", "4a", 0, 0, 0], ["Te", "4c", 0, 0.4384, 0.25], ["Te", "8f", 0, 0.2659, 0.6174]], "relaxed_in": "r²SCAN+rVV10", "before_relaxation": {"source": "a calculated one from the Alexandria database", "space_group": "Cmcm", "cell": {"a": 4.429, "b": 15.229, "c": 15.405}, "sites": [["K", "4c", 0, 0.1116, 0.25], ["Cu", "4c", 0, 0.8404, 0.25], ["Pu", "8f", 0, 0.366, 0.0622], ["Te", "4a", 0, 0, 0], ["Te", "4c", 0, 0.4347, 0.25], ["Te", "8f", 0, 0.266, 0.6142]]}}, "notes_on_the_results": {"notes": ["Through its 4 Te, Cu shares edges with 4 Pu, and corners with 2 Cu (Cu–Te–Cu 113°) and 2 Pu. Through its 6 Te, Pu shares edges with 2 Cu and 5 Pu, and corners with 1 Cu and 3 Pu (Pu–Te–Pu 138 to 180°). That count leaves out K.", "The magnetic order is undecided, since the lowest states are too close to rank with confidence.", "The band gap is indirect, from Γ to a point near k = (0.37, 0.16, 0.5). The least direct gap lies at a point near k = (0.1, 0, 0). Here k is in the reciprocal axes of the conventional cell.", "Spin–orbit coupling changes the gap by at most a third, and on average narrows the direct gaps by under a third of the least one, so the bands are taken not to be inverted by it.", "In r²SCAN+rVV10, a gap as narrow as this crystal's is often half the real one, or less."]}, "run_times": {"relaxation_and_ground_state": ["The learned potential PET-OMat, first guess at the structure, which DFT may not use (16 atoms): 10 s on 4 vCPUs (Intel Xeon).", "r²SCAN+rVV10 single point (16 atoms, 24 k-points, spin-polarised): 6.2 min on 4 vCPUs (Intel Xeon).", "r²SCAN+rVV10 single point, 17 runs (spin-polarised): from 73 s (16 atoms, 96 k-points, light settings) to 21 min (16 atoms, 80 k-points) on 16 vCPUs, summing to 1.9 h.", "r²SCAN+rVV10 relaxation, 3 runs (16 atoms, spin-polarised): from 7.4 min (80 k-points, 6 steps) to 63 min (192 k-points, 8 steps) on 16 vCPUs (Intel Xeon), summing to 95 min.", "r²SCAN+rVV10 single point with band energies, 3 runs (16 atoms, spin-polarised): from 2.1 min (24 k-points, bands at 12 k-points) to 5.3 min (80 k-points, bands at 71 k-points) on 16 vCPUs, summing to 12 min.", "r²SCAN+rVV10+SOC single point with band energies, 2 runs (16 atoms, 24 k-points): 25 min (bands at 12 k-points) and 39 min (with a search for the band edges over many further k-points) on 16 vCPUs.", "Together these used 77 vCPU-hours."]}}